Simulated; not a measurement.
{"formula": "MgZn4S5", "space_group": "P3m1", "property": "point defect", "of": {"defect": "S vacancy", "site": ["S", "1a", 0, 0, 0.1269]}, "method": {"name": "DD-RSH-CAM supercell at one k-point, with the atoms held where r²SCAN left them after a search in PBEsol, and corrected for its size", "program": "VASP 6.6.1, with our DFT code for the band gap and the permittivities, and pydefect 0.10.1 for the correction", "known_error": "Seven anion vacancies' levels were 0.2 eV from measured ones on average."}, "notes": ["The exact exchange is cut off at 9.5 Å, the radius of a sphere of the supercell's volume, but the nearest images lie only 11.5 Å apart. A bond's or an ion's electrons spread over an Å or two, so they partly exchange with their own copies, which lowers the valence band, and can put a level in DD-RSH-CAM too high in the gap by perhaps 0.2 eV.", "The remaining notes are on the crystal's structure and ground state.", "The gap in r²SCAN is typically 20 to 30% too narrow, by our tests."], "caution": "Some of these results are doubtful; see the notes after them.", "values": {"stable_charges": null, "transition_levels": null}, "structure": {"cell": {"a": 3.844, "c": 31.549}, "sites": [["Mg", "1a", 0, 0, 0], ["Mg", "1a", 0, 0, 0.2048], ["Zn", "1a", 0, 0, 0.4055], ["Zn", "1a", 0, 0, 0.6023], ["Zn", "1a", 0, 0, 0.7991], ["Zn", "1b", "1/3", "2/3", 0.1022], ["Zn", "1b", "1/3", "2/3", 0.3071], ["Zn", "1b", "1/3", "2/3", 0.5039], ["Zn", "1b", "1/3", "2/3", 0.7007], ["Zn", "1b", "1/3", "2/3", 0.8974], ["S", "1a", 0, 0, 0.1269], ["S", "1a", 0, 0, 0.3313], ["S", "1a", 0, 0, 0.5281], ["S", "1a", 0, 0, 0.725], ["S", "1a", 0, 0, 0.9221], ["S", "1b", "1/3", "2/3", 0.0283], ["S", "1b", "1/3", "2/3", 0.2331], ["S", "1b", "1/3", "2/3", 0.4297], ["S", "1b", "1/3", "2/3", 0.6266], ["S", "1b", "1/3", "2/3", 0.8233]], "relaxed_in": "r²SCAN", "starting_structure": "a calculated one from the Alexandria database"}, "ground_state": {"method": "r²SCAN", "program": "our DFT code", "energy_above_hull_meV_per_atom": 18, "magnetic_order": "none"}, "notes_on_the_results": {"notes": ["Charges from +2 to −2 were calculated, in a supercell of 180 atoms whose images lie 11.5 Å apart. There, at one mean-value k-point, away from Γ, VASP relaxed 16 defect structures with PBEsol, and then, with r²SCAN, the best at each charge that the defect held. A relaxation stops, often at its first step in the second functional, once it is predicted to gain under 4 meV more in the first or 8 meV in the second, and that gain is counted. One that runs out of steps may have up to 50 meV left. The size correction (after Kumagai and Oba) uses a static permittivity of 8.0 to 8.2 by axis. Of three sites it is on the one that is lowest at a charge of +2, by 0.07 and 0.20 eV in PBEsol. Its other charges were started only there, and on another site its levels may differ. Of the ten sites that S has, only three were calculated.", "VASP then ran DD-RSH-CAM on five of the defect's structures and on the perfect cell, with the atoms held. Those are the states that were stable in r²SCAN or might become so, and the hybrid hasn't tested any other charge. The valence-band top is the perfect cell's highest level, moved by r²SCAN's step from its k-point to the true top, and the gap of 4.3 eV is DD-RSH-CAM's by our DFT code. DD-RSH-CAM's share of exact exchange falls from 100% at short range to 20% at long range, which is the inverse of the crystal's electronic permittivity, and is half way between at 0.4 Å.", "Its levels in DD-RSH-CAM aren't settled, since the exact exchange reaches too far for a supercell of this shape.", "Counting from the valence-band top, the study from r²SCAN's energies, in HSE06's gap of 3.5 eV, has (+2/0) at 1.79 eV; (0/−1) at 3.12 eV; (−1/−2) at 3.34 eV. That puts (+2/0) 1.66 eV, (0/−1) 0.33 eV and (−1/−2) 0.11 eV below HSE06's conduction-band bottom.", "These further numbers aren't settled. By DD-RSH-CAM's own states, at +2, +1, 0, −1 and −2, (+2/0) lies 2.01 eV below the conduction-band bottom, (0/−1) lies 0.43 eV below the conduction-band bottom and (−1/−2) lies 0.02 eV below the conduction-band bottom."]}, "run_times": {"this_property": ["Our DFT code, r²SCAN DFPT permittivity and Born charges with their ground state (20 atoms, 49 k-points, further k-points of its own for the field's response): 2.1 min on 16 vCPUs (Intel Xeon).", "Our DFT code, RPA@r²SCAN dielectric matrix at one q-point with its ground state (20 atoms, 4 k-points, 1,685 empty bands, 150 eV screening cutoff): 40 s on 16 vCPUs (AMD EPYC).", "Our DFT code, DD-RSH-CAM single point (20 atoms, 36 k-points): 1.8 min on 16 vCPUs (AMD EPYC).", "Our DFT code, r²SCAN single point (20 atoms, 36 k-points): 17 s on 4 vCPUs (AMD EPYC).", "Our DFT code, HSE06 single point (20 atoms, 36 k-points): 94 s on 16 vCPUs (AMD EPYC).", "Our DFT code, r²SCAN single point with band energies (20 atoms, 64 k-points, bands at 4 k-points): 37 s on 4 vCPUs (AMD EPYC).", "Our DFT code, r²SCAN DFPT Γ-point phonons, permittivity and Born charges with their ground state (20 atoms, 49 k-points, further k-points of its own for the field's response): 2.1 min on 16 vCPUs (AMD EPYC).", "pydefect, finite-size charge corrections, 20 runs: 2 to 5 s each on 4 vCPUs (AMD EPYC), summing to 73 s.", "Its runs, timed or not, include those on the perfect crystal, and the semilocal search for the defect's structures."]}}